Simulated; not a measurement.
{"formula": "CoPtO2", "space_group": "R-3m", "property": "phonon spectrum", "method": {"name": "harmonic phonons by finite displacements in r²SCAN+U", "program": "The DFT code for the forces and phonopy 4.13 for the interpolation, with our own scripts for the force constants and sums", "known_error": "In our tests on crystals that r²SCAN makes metals without moments, the entropy at 298 K was typically 2% from the measured one and at worst 13% too low (13 crystals), the highest optical frequency at Γ, without any longitudinal shift, typically 4% and at worst 14% (14), and the zone's boundary wasn't tested."}, "notes": ["The force constants are from frozen waves at 8 distinct wavevectors, on a superlattice that is at least 11 Å across.", "The electrons are smeared by 0.15 eV, which weakens any anomaly that comes from the Fermi surface.", "The sums over the modes are given whether or not the crystal survives to each temperature, and leave out anharmonicity, thermal expansion and the electrons' part.", "The k-points can move a metal's low modes far: in our tests a denser mesh raised one by half in one metal, and made a large imaginary one real in another.", "An instability that the Fermi surface causes between the calculated wavevectors could be missed, as could a weak one to a uniform strain.", "The Debye temperature is that of a Debye spectrum with the same mean frequency, and can lie far from the usual one, which rests on the sound waves.", "The dispersion's lines are in the reciprocal axes of the conventional cell, and run from Γ up to the wave that doubles the primitive cell. A point with * is interpolated, which is least sure for the lowest branches, and can make a real mode imaginary.", "Wavevectors q are in the reciprocal axes of the conventional cell.", "The values leave out spin–orbit coupling."], "caution": "Some of these results are doubtful; see the notes after them.", "structure": {"cell": {"a": 2.825, "c": 17.808}, "sites": [["Co", "3a", 0, 0, 0], ["Pt", "3b", 0, 0, 0.5], ["O", "6c", 0, 0, 0.3879]], "relaxed_in": "r²SCAN+U (U = 2.3 eV on Co)", "starting_structure": "a calculated one from the Materials Project"}, "values": {"has_imaginary_modes": false, "highest_frequency_cm-1": 771, "optical_frequencies_at_gamma_cm-1": [165, 165, 306, 535, 535, 676, 676, 742, 745], "frequencies_at_zone_boundary_cm-1": {"q = (0, 0, 3/2)": [86, 86, 92, 92, 157, 279, 572, 572, 643, 643, 729, 771], "q = (0, 1/2, 1)": [111, 160, 176, 296, 334, 449, 521, 579, 615, 651, 686, 728], "q = (1/2, 0, 1/2)": [114, 172, 175, 288, 318, 446, 562, 572, 605, 606, 670, 754]}, "dispersion_cm-1": {"(ζ, 0, 0)": {"ζ = 0": [0, 0, 0, 165, 165, 306, 535, 535, 676, 676, 742, 745], "ζ = 3/8*": [105, 150, 163, 271, 313, 404, 552, 562, 627, 641, 680, 748], "ζ = 3/4": [101, 126, 151, 195, 285, 310, 577, 586, 609, 649, 716, 745], "ζ = 9/8*": [72, 93, 131, 150, 182, 290, 564, 569, 647, 655, 728, 755], "ζ = 3/2": [111, 160, 176, 296, 334, 449, 521, 579, 615, 651, 686, 728]}, "(ζ, ζ, 0)": {"ζ = 0": [0, 0, 0, 165, 165, 306, 535, 535, 676, 676, 742, 745], "ζ = 1/6*": [89, 120, 143, 247, 303, 334, 550, 568, 637, 666, 697, 742], "ζ = 1/4": [113, 159, 164, 316, 327, 409, 535, 588, 620, 636, 675, 731], "ζ = 1/3*": [135, 144, 177, 327, 392, 394, 526, 594, 614, 634, 682, 710], "ζ = 1/2": [111, 160, 176, 296, 334, 449, 521, 579, 615, 651, 686, 728]}, "(0, 0, ζ)": {"ζ = 0": [0, 0, 0, 165, 165, 306, 535, 535, 676, 676, 742, 745], "ζ = 3/8*": [20, 20, 56, 159, 159, 303, 540, 540, 672, 672, 736, 753], "ζ = 3/4*": [41, 41, 105, 141, 141, 295, 551, 551, 662, 662, 732, 762], "ζ = 9/8*": [64, 64, 116, 116, 142, 284, 565, 565, 649, 649, 730, 768], "ζ = 3/2": [86, 86, 92, 92, 157, 279, 572, 572, 643, 643, 729, 771]}}, "density_of_states": {"bin_width_cm-1": 40, "percent_of_modes": [0, 1, 8, 10, 8, 2, 2, 9, 5, 2, 3, 0, 0, 7, 9, 11, 8, 6, 9, 0]}, "mean_frequency_cm-1": 430, "mean_frequency_by_element_cm-1": {"Co": 367, "Pt": 147, "O": 603}, "debye_temperature_of_the_mean_frequency_K": 824, "widest_gap_cm-1": 72, "branch_groups": [{"branches": 6, "range_cm-1": [0, 449], "kinetic_energy_percent": {"Pt": 49, "Co": 41}}, {"branches": 6, "range_cm-1": [521, 771], "kinetic_energy_percent": {"O": 90}}], "zero_point_energy_meV_per_atom": 79.9, "vibrational_free_energy_meV_per_atom": {"50 K": 80, "100 K": 79, "200 K": 71, "298 K": 57, "600 K": -17, "1000 K": -170}, "vibrational_entropy_J_per_K_mol_atoms": {"50 K": 1.0, "100 K": 4.0, "200 K": 10.4, "298 K": 16.4, "600 K": 30.5, "1000 K": 42.4}, "isochoric_heat_capacity_J_per_K_mol_atoms": {"50 K": 2.4, "100 K": 6.4, "200 K": 12.7, "298 K": 17.2, "600 K": 22.4, "1000 K": 24.0}, "isochoric_specific_heat_at_298_K_J_per_g_K": 0.24, "mean_on_site_force_constant_N_per_m": {"Co": 541, "Pt": 313, "O": 358}, "rms_displacement_along_one_axis_at_298_K_Å": {"Co": 0.047, "Pt": 0.052, "O": 0.057}, "rms_displacement_along_one_axis_at_0_K_Å": {"Co": 0.031, "Pt": 0.026, "O": 0.045}, "rms_displacement_by_axis_at_298_K_Å": {"Co": {"c": 0.045, "perpendicular to c": 0.047}, "Pt": {"c": 0.044, "perpendicular to c": 0.056}, "O": {"c": 0.052, "perpendicular to c": 0.059}}}, "measured": ["Measured: highest zone-centre phonon 728 cm⁻¹ (delafossite, A1g, highest of Raman-active modes only, Raman scattering)."], "ground_state": {"method": "r²SCAN+U", "program": "dft", "energy_above_hull_meV_per_atom": 0, "magnetic_order": "none"}, "notes_on_the_results": {"notes": ["The zone's boundary is listed only where a wave doubles the cell. The softest mode there has 69% of its kinetic energy on Co and 31% on O, and moves the atoms mostly perpendicular to c.", "It's calculated as a metal, without LO–TO splitting, so if the real crystal has a gap, the top of each band of modes may be too low.", "The remaining notes are on the crystal's structure and ground state.", "The crystal comes out as a metal with its U, which suits insulators: a U favours moments, and an order of charges or orbitals that would open a gap can be missed."]}, "run_times": {"this_property": ["r²SCAN+U single point (4 atoms, 3,200 k-points): 9 s on 4 vCPUs (AMD EPYC).", "r²SCAN+U single point, 33 runs: from 18 s (4 atoms, 3,200 k-points) to 3.6 min (16 atoms, 800 k-points) on 16 vCPUs, summing to 45 min.", "phonopy, phonon spectrum and thermal properties from given force constants (4 atoms): 2 s on 4 vCPUs (Intel Xeon).", "phonopy, phonon density of states from given force constants (4 atoms): 1 s on 4 vCPUs (Intel Xeon).", "phonopy, phonon dispersion from given force constants (4 atoms): 1 s on 4 vCPUs (Intel Xeon).", "Together these used 12 vCPU-hours."]}}